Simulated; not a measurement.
{"formula": "Ca5Al2Sb", "space_group": "I4/mcm", "property": "electric field gradients and quadrupole couplings", "method": {"name": "r²SCAN", "program": "dft", "known_error": "These runs use the DFT code's usual PAW data, as the ground state did."}, "notes": ["The gradients are for atoms at rest. Vzz is the tensor's principal value of largest size. A coupling is the size of eQVzz/h, for the isotope's tabulated quadrupole moment Q (Stone, IAEA, INDC(NDS)-0833, 2021). A site's number counts its element's sites in the structure's order.", "Spin–orbit coupling is left out, which can move the gradients at and beside Sb. In our tests it moved some heavy elements' by next to nothing, and Bi's in Bi₂Se₃ by over half.", "The gradients are those of the magnetic state, whose order, uneven filling of the orbitals or slight distortion can give a site a gradient or an asymmetry that the structure's symmetry forbids. Where it makes a site's atoms differ, the largest is given. An NQR line leaves out the hyperfine field of that order, which would split it."], "caution": "Some of these results are doubtful; see the notes after them.", "values": {"sites": {"Ca1": {"Vzz_1e21_V_per_m2": 3.59, "asymmetry": 0.0, "isotope": "43Ca", "quadrupole_coupling_size_MHz": 3.54, "highest_NQR_line_MHz": 0.759}, "Ca2": {"Vzz_1e21_V_per_m2": -1.14, "asymmetry": 0.45, "isotope": "43Ca", "quadrupole_coupling_size_MHz": 1.12, "highest_NQR_line_MHz": 0.236}, "Al": {"Vzz_1e21_V_per_m2": 1.8, "asymmetry": 0.66, "isotope": "27Al", "quadrupole_coupling_size_MHz": 6.39, "highest_NQR_line_MHz": 1.79}, "Sb": {"Vzz_1e21_V_per_m2": -0.11, "asymmetry": 0.0, "Vzz_axis": "along c (towards a neighbouring Ca)", "isotope": "121Sb", "quadrupole_coupling_size_MHz": 1.47, "highest_NQR_line_MHz": 0.441}}}, "structure": {"cell": {"a": 8.199, "c": 14.563}, "sites": [["Ca", "4c", 0, 0, 0], ["Ca", "16l", 0.1743, 0.6743, 0.1416], ["Al", "8h", 0.3871, 0.8871, 0], ["Sb", "4a", 0, 0, 0.25]], "relaxed_in": "r²SCAN", "starting_structure": "a calculated one from the Alexandria database"}, "ground_state": {"method": "r²SCAN", "program": "dft", "energy_above_hull_meV_per_atom": 38, "magnetic_order": "ferromagnetic", "kind_of_order_is_decided_in_this_method": false}, "notes_on_the_results": {"notes": ["At Sb, a coarser mesh of k-points changes the gradient by 16%.", "At Ca1, Ca2 and Al, a coarser mesh of k-points may change the gradient by up to a quarter, or by 0.04 × 10²¹ V/m² where it is small.", "The remaining notes are on the crystal's structure and ground state.", "The magnetic order is undecided, since the lowest states are too close to rank with confidence. DFT often gives a metal weak moments that the real one lacks, so this one's may not be real."]}, "run_times": {"this_property": ["r²SCAN single point with electric field gradients (16 atoms, 432 k-points, spin-polarised): 5.5 min on 4 vCPUs (Intel Xeon).", "r²SCAN single point with electric field gradients on a coarser k-mesh as a check (16 atoms, 200 k-points, spin-polarised): 64 s on 4 vCPUs (Intel Xeon).", "Together these used 26 vCPU-minutes."]}}